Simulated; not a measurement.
{"formula": "BAs", "space_group": "F-43m", "property": "the optical frequencies, with the atoms that move in each", "method": {"name": "lattice dynamics at Γ, starting from the crystal as relaxed in r²SCAN0", "program": "our DFT code", "run_in": "r²SCAN0", "as_run": ["Our DFT code calculated the vibrations at Γ by perturbation theory in r²SCAN0, for the relaxed crystal."], "in_general": "The harmonic frequencies at the zone centre of the primitive cell are calculated in the ground state's own method and magnetic order, for a metal or an insulator. They leave out the longitudinal shift, anharmonicity and the rest of the zone, so they can't show that a crystal is stable. Against 15 or more crystals' measurements, r²SCAN's and HSE06's highest frequency was typically 2 or 3% off, more if soft. Our DFT code gives the force constants, or VASP the forces on displaced atoms, from which our own scripts take them. The scripts impose the crystal's symmetry and the acoustic sum rule, and find the modes."}, "notes": ["Our DFT code calculated the vibrations at Γ by perturbation theory in r²SCAN0, for the relaxed crystal."], "values": {"lowest_optical_vibration_at_Γ_in_cm⁻¹": 729, "highest_vibration_at_Γ_without_the_longitudinal_shift_in_cm⁻¹": 729}, "structure": {"cell": {"a": 4.76}, "sites": [["B", "4a", 0, 0, 0], ["As", "4c", 0.25, 0.25, 0.25]], "relaxed_in": "r²SCAN0", "starting_structure": "a measured one from the Crystallography Open Database"}, "notes_on_the_results": {"notes": ["Optical vibrations at Γ in cm⁻¹: 729 (×3). Its kinetic energy is 87% B and 13% As. In a polar crystal these are the transverse frequencies.", "Each element's frequency in cm⁻¹, if one of its atoms moved in every primitive cell, all in step, with the other atoms held, as a root mean square over sites and directions: B 682 and As 259. That leaves out the forces between an atom and its own copies, the nearest 3.4 Å away, so an atom that moved alone could be far faster. The root mean square of all the frequencies at Γ, with the three acoustic ones as zero, is 516 cm⁻¹."]}, "run_times": {"this_calculation": ["Our DFT code, r²SCAN0 DFPT Γ-point phonons with their ground state (2 atoms, 7×7×7 k-mesh): 14 s on 16 vCPUs (Intel Xeon)."]}}